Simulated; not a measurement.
{"formula": "Fe2PdAu", "space_group": "P4/mmm", "property": "relaxed structure and formation energy", "method": {"name": "r²SCAN", "program": "our DFT code", "known_error": "On magnetic metals in our tests, it missed measured formation enthalpies by 0.08 eV per atom and volumes by 2% on average. Its competing phases and elements may have used any of our builds. Put on one zero, their energies agreed within 0.13 meV per atom in nine of ten, but about one magnetic run in fifty ended in another state."}, "notes": ["A learned potential took the relaxation's first steps, and DFT finished it. No distortion of lower symmetry was looked for, except any that an order of spins or orbitals brings, so the crystal may be unstable against one.", "The values with spin–orbit coupling rest on a further run, with no atom moved and the spins started along c. All the others leave it out. In our tests on six compounds, our DFT code and VASP differed by 0.01 eV per atom on average in the coupling's effect on the formation energy.", "The hull is built from a list of measured and predicted phases of these elements, in the same method. Most of those were relaxed by a learned potential and then loosely by DFT, which in a few left the potential's cell as it was.", "In our tests the cohesive energies of 22 transition metals missed by 0.4 eV per atom on average, and a compound carries its elements' errors in proportion.", "The states at the Fermi level are averaged over about 0.1 eV.", "The formation energy is relative to ferromagnetic bcc Fe, fcc Pd (ferromagnetic in r²SCAN, unlike the real metal; the moments lower that metal by about 10 meV per Pd atom) and fcc Au.", "Our list of phases has no other structure of this formula, so none was compared.", "r²SCAN puts the magnetic metals Cr, Fe and Co too low in energy beside many of their compounds, so one that has been made can seem unstable, most of all where that element is among its competing phases. In our tests, the formation energies of CoSb, Co₂P, Zr₂Co, HfCo₂, FeGe, FeSi and Cr₃Si lay about 0.1 to 0.2 eV per atom above measured ones, but those of Pt's alloys with Cr or Fe (CrPt₃, FePt, FePt₃ and Fe₃Pt) lay about as far below.", "r²SCAN can give a metal moments that are too large, or that the real one lacks, and can choose the wrong order."], "structure": {"cell": {"a": 3.831, "c": 3.898}, "sites": [["Fe", "2e", 0, 0.5, 0.5], ["Pd", "1a", 0, 0, 0], ["Au", "1c", 0.5, 0.5, 0]], "relaxed_in": "r²SCAN", "before_relaxation": {"source": "a calculated one from the Alexandria database", "space_group": "P4/mmm", "cell": {"a": 3.862, "c": 3.889}, "sites": [["Fe", "2e", 0, 0.5, 0.5], ["Pd", "1a", 0, 0, 0], ["Au", "1c", 0.5, 0.5, 0]]}}, "values": {"formation_energy_eV_per_atom": -0.032, "energy_above_hull_meV_per_atom": 51, "cohesive_energy_eV_per_atom": 4.25, "band_gap_eV": 0.0, "states_at_fermi_level_per_eV_per_atom": 0.57, "unenhanced_sommerfeld_coefficient_mJ_per_K2_per_mol_of_atoms": 1.34, "density_g_per_cm3": 12.05, "volume_Å3_per_atom": 14.3, "magnetic_order": "ferromagnetic", "kind_of_order_is_decided_in_this_method": true, "net_moment_μB_per_formula_unit": 6.65, "formation_energy_with_spin_orbit_eV_per_atom": -0.049, "band_gap_with_spin_orbit_eV": 0.0, "states_at_fermi_level_with_spin_orbit_per_eV_per_atom": 0.58, "dimensions_of_bonding": 3, "is_polar": false, "nearest_neighbours_Å": {"Fe–Fe": 2.71, "Pd–Au": 2.71}, "neighbours": {"Fe": "4 Fe at 2.71 Å, 4 Pd at 2.73 Å and 4 Au at 2.73 Å [cuboctahedron]", "Pd": "4 Au at 2.71 Å and 8 Fe at 2.73 Å [cuboctahedron]", "Au": "4 Pd at 2.71 Å and 8 Fe at 2.73 Å [cuboctahedron]"}, "shortest_distances_of_other_pairs_Å": {"Pd–Pd": 3.83, "Au–Au": 3.83}, "lowest_mixture_of_other_formulas": [{"formula": "Fe", "share_of_atoms": 0.404}, {"formula": "FePd2Au", "space_group": "P4/mmm", "share_of_atoms": 0.385, "formation_energy_eV_per_atom": -0.16, "structure_is_from": "OQMD"}, {"formula": "Pd3Au8", "space_group": "C2/m", "share_of_atoms": 0.211, "formation_energy_eV_per_atom": -0.099, "structure_is_from": "Alexandria"}], "energy_above_that_mixture_meV_per_atom": 51}, "run_times": {"relaxation_and_ground_state": ["The learned potential PET-OMat, first guess at the structure, which DFT may not use (4 atoms): 10 s on 4 vCPUs (AMD EPYC).", "Our DFT code, r²SCAN single point, 13 runs: from 5 s (4 atoms, 700 k-points, light settings) to 66 s (16 atoms, 192 k-points, spin-polarised, light settings) on 4 vCPUs, summing to 5.9 min.", "Our DFT code, r²SCAN single point (16 atoms, 392 k-points, spin-polarised): 22 s on 16 vCPUs (AMD EPYC).", "Our DFT code, r²SCAN relaxation (4 atoms, 640 k-points, spin-polarised, 5 steps): 15 s on 4 vCPUs (AMD EPYC).", "Our DFT code, r²SCAN relaxation, 5 runs (spin-polarised): from 10 s (8 atoms, 384 k-points, 6 steps) to 19 s (16 atoms, 196 k-points, 5 steps) on 16 vCPUs, summing to 74 s.", "Our DFT code, r²SCAN single point, 2 runs (spin-polarised, light settings): 41 s (4 atoms, 700 k-points) and 47 s (8 atoms, 400 k-points) on 4 vCPUs.", "Our DFT code, r²SCAN single point with band energies (4 atoms, 3,456 k-points, bands at 333 k-points, spin-polarised): 10 s on 16 vCPUs (AMD EPYC).", "Our DFT code, r²SCAN single point with density of states (4 atoms, 2,662 k-points, spin-polarised): 34 s on 4 vCPUs (Intel Xeon).", "Our DFT code, r²SCAN+SOC single point with density of states (4 atoms, 2,662 k-points): 35 s on 16 vCPUs (Intel Xeon).", "Together these used 71 vCPU-minutes."]}}